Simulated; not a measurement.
{"formula": "OsSe2", "space_group": "Pa-3", "property": "a calculation that gave no result", "of": "relaxed structure and ground state", "method": {"name": "HSE06", "program": "VASP 6.6.1", "in_general": "The crystal is relaxed with density functional theory in VASP, a plane-wave PAW code, using HSE06, a hybrid functional with a quarter of exact exchange at short range, with spin. DFT starts from a learned potential's guess (PET-MAD or PET-OMat) where that lies near the starting structure, and from the starting structure too where the guess goes far. A few collinear magnetic orders are tried wherever a moment survives, and the relaxation keeps the starting symmetry unless such an order lowers it. All this is at 0 K, for perfectly ordered crystals, without zero-point energy, spin–orbit coupling, a Hubbard U or long-range dispersion forces. VASP gives the energies, forces and stresses, and our own optimiser moves the atoms and the cell, with the stress corrected for the finite cutoff."}, "notes": ["Its times may leave out other runs that it had begun."], "structure": {"relaxed_in": null, "starting_structure": "a measured one from the Crystallography Open Database", "before_relaxation": {"space_group": "Pa-3", "cell": {"a": 5.946}, "sites": [["Os", "4a", 0, 0, 0], ["Se", "8c", 0.382, 0.382, 0.382]]}}, "notes_on_the_results": {"notes": ["The cell is over our size limit for HSE06 in VASP, which counts its volume, electrons and k-points."]}, "run_times": {"this_calculation": ["The learned potential PET-OMat, finite-difference Hessian to precondition DFT's relaxation (12 atoms): 12 s on 4 vCPUs (AMD EPYC).", "Our DFT code, r²SCAN+U single point, 2 runs (12 atoms): 8 s (54 k-points, spin-polarised) and 8 s (250 k-points) on 4 vCPUs (AMD EPYC)."]}}